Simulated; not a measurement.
{"formula": "RbTiO(PO4)", "space_group": "Pna2_1", "property": "the elastic constants, and the bulk, shear and Young's moduli", "method": {"name": "small strains, starting from the crystal as relaxed in MS2", "program": "VASP 6.6.1", "run_in": "MS2", "as_run": ["VASP strained the relaxed crystal, in MS2."], "in_general": "The cell is strained slightly along each independent direction, its atoms are relaxed, and the elastic constants are read from the stresses, in the ground state's own method and magnetic order. The moduli are Hill's means for a dense polycrystal at 0 K. They say how a perfect crystal gives at first, and nothing of when it yields or breaks. Our DFT code, VASP or ABINIT gives the forces and stresses, and our own scripts fit the constants to them. Outside our DFT code they also relax the atoms, and they correct VASP's stress for its cutoff."}, "notes": ["VASP strained the relaxed crystal, in MS2."], "values": {"bulk_modulus_in_GPa": 89, "shear_modulus_in_GPa": 55, "Young's_modulus_in_GPa": 136}, "structure": {"cell": {"a": 12.971, "b": 6.513, "c": 10.547}, "sites": [["Rb", "4a", 0.1066, 0.1914, 0], ["Rb", "4a", 0.1179, 0.7824, 0.2495], ["Ti", "4a", 0.1289, 0.4984, 0.5655], ["Ti", "4a", 0.2463, 0.761, 0.8153], ["P", "4a", 0.0006, 0.3369, 0.3109], ["P", "4a", 0.1795, 0.0029, 0.559], ["O", "4a", 0.0142, 0.4826, 0.423], ["O", "4a", 0.0137, 0.5362, 0.6883], ["O", "4a", 0.0947, 0.8017, 0.8331], ["O", "4a", 0.0976, 0.2035, 0.2902], ["O", "4a", 0.1126, 0.1922, 0.5868], ["O", "4a", 0.1133, 0.8135, 0.5294], ["O", "4a", 0.2213, 0.4592, 0.4296], ["O", "4a", 0.2232, 0.5516, 0.6827], ["O", "4a", 0.2494, 0.4612, 0.1733], ["O", "4a", 0.2491, 0.5421, 0.9436]], "relaxed_in": "MS2", "starting_structure": "a measured one from the Crystallography Open Database"}, "notes_on_the_results": {"notes": ["Elastic constants in GPa (atoms relaxed under strains of about 1%, x along a and y in the plane of a and b): C₁₁ = 163, C₁₂ = 43.5, C₁₃ = 50.3, C₂₂ = 160, C₂₃ = 57.6, C₃₃ = 174, C₄₄ = 57.4, C₅₅ = 55.6, C₆₆ = 47.3.", "A polycrystal, by Hill's mean: bulk modulus 88.6 GPa, shear modulus 54.8 GPa, Young's modulus 136 GPa, Poisson's ratio 0.24."]}, "run_times": {"this_calculation": ["The learned potential PET-OMat, finite-difference Hessian to precondition DFT's relaxation, 7 runs (64 atoms): 18 to 42 s each on 4 vCPUs (AMD EPYC), summing to 4.3 min.", "VASP, MS2 relaxation in a fixed cell for the elastic constants, 6 runs (64 atoms, 24 k-points): from 70 min (5 steps) to 2.4 h (8 steps) on 32 vCPUs (AMD EPYC), summing to 9.2 h.", "VASP, MS2 relaxation in a fixed cell for the elastic constants (64 atoms, 24 k-points, 3 steps): 55 min on 16 vCPUs (AMD EPYC).", "Together these used 310 vCPU-hours."]}}